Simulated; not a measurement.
{"formula": "Y2SiI2", "space_group": "P-3m1", "property": "effective masses", "method": {"name": "r²SCAN+rVV10 without spin–orbit coupling or phonons, as the bare bands' conductivity masses, averaged over each edge's carriers at 300 K", "program": "The DFT code and BoltzTraP2 26.3.1", "known_error": "In our tests against HSE06 with spin–orbit coupling, r²SCAN's mean masses were 8% off for the electrons of 12 semiconductors and 13% off for the holes of nine, which were mostly too light."}, "notes": ["A carrier's mass is the harmonic mean over directions.", "The distance to the next band is the least at one k-point, among the states within 0.1 eV of the edge.", "Spin–orbit coupling on its heavy atoms can change the masses markedly.", "Spin–orbit coupling splits a degenerate valence top, and can make the holes' density-of-states mass lighter."], "caution": "The crystal's structure or ground state is in some doubt; see the notes after the results.", "values": {"electron_mass_mₑ": 0.32, "electron_masses_by_direction_mₑ": {"in the ab plane": 0.23, "along c": 1.4}, "electron_density_of_states_mass_mₑ": 1.1, "effective_density_of_conduction_states_at_300_K_per_cm3": 3.1e+19, "conduction_bottom_at": "M", "distance_to_the_next_conduction_band_eV": 2.58, "hole_mass_mₑ": 0.95, "hole_masses_by_direction_mₑ": {"in the ab plane": 0.65, "along c": 10}, "hole_density_of_states_mass_mₑ": 2.0, "effective_density_of_valence_states_at_300_K_per_cm3": 6.9e+19, "valence_top_at": "Γ", "distance_to_the_next_valence_band_eV": 0.0}, "structure": {"cell": {"a": 4.203, "c": 10.602}, "sites": [["Y", "2d", "1/3", "2/3", 0.1464], ["Si", "1a", 0, 0, 0], ["I", "2d", "1/3", "2/3", 0.6644]], "relaxed_in": "r²SCAN+rVV10", "starting_structure": "a calculated one from the Alexandria database"}, "ground_state": {"method": "r²SCAN+rVV10", "program": "dft", "energy_above_hull_meV_per_atom": 0, "magnetic_order": "none"}, "notes_on_the_results": {"notes": ["Two bands meet at the valence top, to within 5 meV.", "The remaining notes are on the crystal's structure and ground state.", "In r²SCAN+rVV10, a gap as narrow as this crystal's is often half the real one, or less."]}, "run_times": {"this_property": ["r²SCAN+rVV10 single point with band energies, 2 runs (5 atoms, 144 k-points): 11 s (bands at 50 k-points) and 19 s (bands at 169 k-points) on 4 vCPUs (Intel Xeon).", "r²SCAN+rVV10 single point with band energies, 4 runs (5 atoms, 144 k-points): from 3 s (bands at 248 k-points) to 9 s (bands at 255 k-points) on 16 vCPUs, summing to 24 s.", "BoltzTraP2, band interpolation and Boltzmann transport (5 atoms, 3 bands, 682 irreducible k-points): 36 s on 4 vCPUs (Intel Xeon).", "Together these used 11 vCPU-minutes."]}}